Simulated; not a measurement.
{"compound": "Fe(C7H4F6P)2", "formula": "C14H8F12FeP2", "g_per_mol": 522.0, "ligands_with_charges_guessed_from_their_bond_lengths": {"C7H4F6P": "bound by 5 C"}, "crystal": "The start is a measured structure (at 150 K, Velazco et al., 2008, doi:10.1021/om701244b; COD 4071083). As it's used here, it's in C2/c and is made of molecules, with 2 C14H8F12FeP2 in a primitive cell.", "method": "Plane-wave PAW DFT in VASP 6.6.1, at 520 eV, without spin–orbit coupling. rev-vdW-DF2 relaxed the crystal, with its cell and in its starting symmetry unless a mode at Γ proved clearly unstable, and the free molecule. r²SCAN-D4, r²SCAN+rVV10 and, in all but the dearest crystals, PBE0-D4 are single points on those structures. The compound is taken to stay this crystal and to evaporate whole: melting, other crystal forms, the loss of a ligand and decomposition weren't calculated, so a value doesn't show that it can be sublimed. Each molecule is in a cube that keeps it over 9 Å from its images, with a dipole correction. The crystal's k-mesh is 2×2×2 for its energies, in a primitive cell of 9.7×10.0×11.2 Å. PBE0's exact exchange is cut off at 7 Å in both phases. No larger or smaller molecule was tried in the vapour. Every method shares rev-vdW-DF2's harmonic vibrations. The crystal has no thermal expansion or disorder, which overstates the entropy of sublimation and the pressure. The gas is ideal, with one conformer and any mirror image. Above its melting point the real pressure is the liquid's, which is lower. The vibrations come from finite differences, of 0.007 Å in the gas and 0.007 Å in the crystal, in a cell of 222 atoms at one k-point, with Phonopy and no dipole–dipole correction. Imaginary modes count as real, and none as under 8 cm⁻¹. By our own approximation, each group that can turn has a weak further spring, so that its entropy tends to a free rotor's and doesn't grow without limit.", "known_errors": ["In a check against measurements, rev-vdW-DF2 met our marks for enthalpies and temperatures, but missed our mark for changes between like compounds. They're mostly halides, carbonyls, cyclopentadienyls and β-diketonates, with no amide or alkoxide. Some vibrations, single points and gases' shapes were redone after its first scores.", "On 69 measured crystals the enthalpy's mean error was 13% in rev-vdW-DF2, 13% in r²SCAN-D4, 19% in r²SCAN+rVV10 and 11% in PBE0-D4, with biases of +8%, +3%, +17% and +3%. Part of that is the measurements', as two of one compound differ by 13% on average, in the 39 that have several. In rev-vdW-DF2 the change between 92 like pairs was off by 14 kJ/mol (81% of its mean size), with the right sign in 40 of the 53 changes of 10 kJ/mol or more.", "On 29, the kelvins at which a measured pressure is reached were off by 8%, 12%, 8% and 12%, in that order of methods, and the pressures by a mean 1.0, 1.6, 1.0 and 1.7 powers of ten. For the 16 metal-organics, hypothetical packings included, log10 of the calculated pressure over the measured one averaged +1.2, +1.9, +0.1 and +2.4, and 9 M(acac)3's entropies of sublimation were 12 to 20% too high, which r²SCAN+rVV10's high enthalpies offset.", "Hypothetical packings were off by 24% in 25 enthalpies and 15% in 6 temperatures, in rev-vdW-DF2. The worst temperature, ZrBr4's, was off by -44%.", "A second DFT program, our DFT code, repeated 44 early crystals' static energies on the same structures. It differed by a mean 1.5% in r²SCAN+rVV10, but was always lower in rev-vdW-DF2: by 4 to 7% for compounds with carbon, and by up to 18% for halides.", "In small crystals, 680 eV (six tested) or finer grids (five) moved the static energies by 0.6% at most. Another 3 Å on the least vacuum and the mesh's least repeat (eleven) moved them by up to 0.3%, or 2% in SbI3. A larger cell for the vibrations moved six crystals' entropies by up to 1.6%, and their lowest optical modes by up to 7%, but in 39 whose first cell had forces of over 0.04 eV/Å it moved the entropy by up to 6%, and in 17 of those a low mode by 10 to 58%. ", "For a random 30 early molecules of over 35 atoms, a longer search of the gas's shapes, from another seed, gained at most 0.6 kJ/mol (0.3% of the static energy). "], "spin": {"net_unpaired_electrons": "0", "about": "No other spin of the crystal's own molecule was calculated."}, "sublimation": [{"change": "Fe(C7H4F6P)2, crystal → Fe(C7H4F6P)2, gas", "static_energy_kJ_per_mol": {"rev-vdW-DF2": 115.8, "r²SCAN-D4": 106.5, "r²SCAN+rVV10": 131.5, "PBE0-D4": 99.1, "range": "32.4 kJ/mol, 29% of their mean size"}, "enthalpy_at_298_K_kJ_per_mol": {"rev-vdW-DF2": 111.0, "r²SCAN-D4": 101.7, "r²SCAN+rVV10": 126.7, "PBE0-D4": 94.3, "range": "32.4 kJ/mol, 30% of their mean size"}, "entropy_at_298_K_and_1_bar_J_per_mol_K": 239, "zero_point_change_kJ_per_mol": -2.3}], "vapour_pressure_over_the_crystal": {"°C": [25, 50, 100, 150], "log10_Pa": {"r²SCAN-D4": [-0.3, 1.0, 3.2, 4.9], "r²SCAN+rVV10": [-4.7, -3.0, -0.3, 1.8], "PBE0-D4": [1.0, 2.2, 4.3, 5.8]}, "K_at_which_it_is_133_Pa_(1_Torr)": {"rev-vdW-DF2": 378, "r²SCAN-D4": 346, "r²SCAN+rVV10": 433, "PBE0-D4": 321, "range": "112 K, 30% of their mean size"}}, "parts_of_the_first_static_energy_kJ_per_mol": {"parting_the_rigid_molecules_in_rev-vdW-DF2": 121.6, "their_relaxing_in_the_gas_in_rev-vdW-DF2": -5.8, "the_D4_term_of_r²SCAN-D4": 69.2, "the_D4_term_of_PBE0-D4": 109.7}, "in_rev-vdW-DF2": {"mean_bonds_Å": {"measured": {"Fe–C": 2.052}, "relaxed_crystal": {"Fe–C": 2.044}, "gas": {"Fe–C": 2.039}}, "crystal": {"density_g_per_cm3": 2.029, "short_contacts_between_molecules_Å": {"F···H": 2.42, "P···H": 2.99, "F···F": 2.84}, "lowest_optical_modes_at_Γ_cm-1": "25 30 31 35 39 41 45 48 49 49 52 54", "space_group": "C2/c", "hall_symbol": "-C 2yc", "cell_Å_and_degrees": [17.549, 9.71, 12.403, 90.0, 126.032, 90.0], "fractional_sites": "Fe 0.5000 0.7301 0.7500; P 0.1080 0.1210 0.6034; F 0.2928 0.1113 0.7905; F 0.2565 0.1228 0.5881; F 0.2526 0.3098 0.6845; F 0.5824 0.7443 0.3903; F 0.4535 0.7240 0.3801; F 0.5543 0.8886 0.4992; C 0.2330 0.1719 0.6680; C 0.5476 0.7535 0.4640; C 0.6192 0.8342 0.8975; C 0.6240 0.6936 0.9352; C 0.6089 0.8375 0.7745; C 0.6159 0.6077 0.8356; C 0.6073 0.6968 0.7350; H 0.6209 0.9237 0.9516; H 0.6303 0.6578 0.0232; H 0.6026 0.9293 0.7198; H 0.6172 0.4956 0.8347"}, "gas": {"Fe(C7H4F6P)2": {"search": "The learned potential OrbMol-v2 relaxed 32 shaken starts, with any groups turned, and no other isomer tried. DFT relaxed the shape that it has in the crystal's start, and the potential's lowest. The second ended lower, by 0.7 kJ/mol. One ring was then turned halfway to its next atom and it was relaxed again, which gained under 0.3 kJ/mol, if anything.", "ligand_atoms_at_bonding_distance": "Fe has 10 C", "dipole_D": 5.08, "symmetry_within_0.3_Å": {"symmetry_number": 2, "is_chiral": true}, "lowest_modes_cm-1": "12 21 28 38 43 52 61 72 74 92 104 112", "structure_Å": "Fe 0.938 1.157 -0.037; P -1.123 1.266 -2.800; P 1.559 -0.728 2.783; F -3.702 1.243 -1.741; F -2.970 3.160 -2.525; F -3.583 1.563 -3.909; F -2.276 -0.998 -3.668; F -0.263 -1.273 -2.824; F -1.990 -1.064 -1.494; F -1.100 -0.409 2.879; F -0.388 -2.287 3.775; F -0.581 -2.107 1.596; F 2.038 -3.296 1.808; F 3.785 -2.155 2.492; F 2.395 -3.029 3.957; C -2.949 1.807 -2.729; C -1.451 -0.605 -2.656; C -0.206 -1.439 2.723; C 2.464 -2.405 2.748; C -0.444 2.100 1.157; C 0.377 3.060 0.489; C 2.108 -0.047 -1.223; C 2.898 0.980 -0.620; C -1.086 1.285 0.174; C 0.255 2.848 -0.916; C 1.476 -0.804 -0.190; C 2.761 0.872 0.796; C -0.662 1.746 -1.126; C 1.880 -0.244 1.077; H -0.540 1.984 2.233; H 1.015 3.799 0.968; H 1.981 -0.207 -2.291; H 3.474 1.737 -1.148; H -1.766 0.462 0.369; H 0.762 3.404 -1.703; H 0.806 -1.646 -0.331; H 3.224 1.513 1.544"}}}, "doubts": ["Some of these results are doubtful; see the notes after them."], "notes_on_the_results": {"doubts": ["Free Fe(C7H4F6P)2 has 1 mode under 15 cm⁻¹ in size. Unless it's only a group's turning, such a mode swings too far in the harmonic model, and each may overstate the pressure two to four times."]}, "run_times": ["r²SCAN single point on a molecule, to choose its spin, in VASP (37 atoms): 98 s on 16 vCPUs (Intel Xeon).", "rev-vdW-DF2 relaxation of a crystal and its cell in VASP (74 atoms): 3,228 s on 16 vCPUs (AMD EPYC).", "rev-vdW-DF2 force constants of a crystal by finite differences in VASP, 7 runs (222 atoms): 2,256 to 3,021 s each on 32 vCPUs (AMD EPYC).", "phonons and free energies from the force constants, in Phonopy (74 atoms): 3 s on 4 vCPUs (AMD EPYC).", "single points on a crystal, up to r²SCAN+rVV10, in VASP (74 atoms): 1,351 s on 16 vCPUs (AMD EPYC).", "single points on a crystal, up to PBE0, in VASP (74 atoms): 24,883 s on 32 vCPUs (Intel Xeon).", "rev-vdW-DF2 single point on a molecule in its crystal's shape, in VASP (37 atoms): 212 s on 16 vCPUs (AMD EPYC).", "a search of a molecule's shapes, with the learned potential OrbMol-v2 (37 atoms): 189 s on 8 vCPUs (AMD EPYC).", "rev-vdW-DF2 relaxation of a molecule in VASP, 3 runs (37 atoms): 1,891 to 3,900 s each on 16 vCPUs (AMD EPYC, Intel Xeon).", "rev-vdW-DF2 force constants of a molecule by finite differences in VASP, 3 runs (37 atoms): 1,870 to 3,745 s each on 16 vCPUs (AMD EPYC, Intel Xeon).", "single points on a molecule, up to r²SCAN+rVV10, in VASP (37 atoms): 635 s on 16 vCPUs (AMD EPYC).", "single points on a molecule, up to PBE0, in VASP (37 atoms): 656 s on 16 vCPUs (AMD EPYC)."]}